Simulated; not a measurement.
{"formula": "Li2Ag2Al", "space_group": "C2/m", "property": "electric field gradients and quadrupole couplings", "method": {"name": "r²SCAN", "program": "dft", "known_error": "In our tests on 74 crystals, 83 quadrupole couplings of various elements lay typically 10% from the measured ones, and within 25% four times in five, though small ones can be far off."}, "notes": ["The gradients are for atoms at rest. Vzz is the tensor's principal value of largest size. A coupling is the size of eQVzz/h, for the isotope's tabulated quadrupole moment Q (Stone, IAEA, INDC(NDS)-0833, 2021)."], "caution": "Some of these results are doubtful; see the notes after them.", "structure": {"cell": {"a": 7.624, "b": 4.427, "c": 5.278, "beta": 118.34}, "sites": [["Li", "4i", 0.2027, 0, 0.6073], ["Ag", "4i", 0.3968, 0, 0.1903], ["Al", "2a", 0, 0, 0]], "relaxed_in": "r²SCAN", "starting_structure": "a calculated one from the Alexandria database"}, "values": {"sites": {"Li": {"Vzz_1e21_V_per_m2": -0.02}, "Ag": {"Vzz_1e21_V_per_m2": -1.06, "asymmetry": 0.0}, "Al": {"Vzz_1e21_V_per_m2": 0.9, "asymmetry": 0.03, "Vzz_axis": "towards a neighbouring Li", "isotope": "27Al", "quadrupole_coupling_size_MHz": 3.19, "highest_NQR_line_MHz": 0.956}}}, "ground_state": {"method": "r²SCAN", "program": "dft", "energy_above_hull_meV_per_atom": 10, "magnetic_order": "none"}, "notes_on_the_results": {"notes": ["By Löwdin's projections, Al's p orbital along the axis of Vzz holds 0.98 electrons, and the two across it 1.00 each on average. These counts move charge from anions to cations, so they compare only between sites with like neighbours, and to about 0.03 electron. In our tests an imbalance of under 0.2 electron followed the gradient poorly.", "At Li and Ag, a coarser mesh of k-points may change the gradient by up to a quarter, or by 0.04 × 10²¹ V/m² where it is small.", "At Li the asymmetry comes out as 0.17, and 7Li's coupling and highest NQR line as 0.018 and 0.009 MHz. Only Vzz is given as a value, and it shows only that the gradient is near zero, since in a metal so small a one may be mostly the k-mesh's noise.", "The remaining notes are on the crystal's structure and ground state.", "The crystal's structure is within 0.1 Å of space group R-3m."]}, "run_times": {"this_property": ["r²SCAN single point with electric field gradients, 2 runs (5 atoms): 10 s (2,400 k-points) and 19 s (5,184 k-points) on 16 vCPUs (Intel Xeon).", "r²SCAN single point (5 atoms, 1,089 k-points): 14 s on 4 vCPUs (Intel Xeon).", "Together these used 8.7 vCPU-minutes."]}}